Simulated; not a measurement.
{"formula": "Sr4Ca4Mn5Fe3O24", "space_group": "P1", "property": "band gap", "method": {"name": "HSE06, without phonons or spin–orbit coupling", "program": "dft", "known_error": "In our tests HSE06 and r²SCAN disagreed on which magnets are half-metals, as on Co₂MnSi and Co₂FeSi, and we have no test of one spin's gap against measurement."}, "notes": ["HSE06 exaggerates a metal's splitting of the spins, and can make a half-metal of one that really has no such gap, or no moments.", "The calculation keeps the crystal's symmetry, so it could miss a gap that needs orbitals or charges to order, or atoms to pair.", "The remaining notes are on the crystal's structure and ground state.", "r²SCAN+U can choose the wrong magnetic order, or give one to a crystal that really has none."], "caution": "The crystal's structure or ground state is in some doubt; see the notes after the results.", "structure": {"cell": {"a": 7.559, "b": 7.567, "c": 7.591, "alpha": 89.98, "beta": 90.01, "gamma": 90.03}, "sites": [["Sr", "1a", 0, 0, 0], ["Sr", "1a", -0.0009, 0.5009, 0.4954], ["Sr", "1a", 0.5008, 0.5005, -0.0158], ["Sr", "1a", 0.5015, 0.5008, 0.4853], ["Ca", "1a", 0.5035, 0.9994, 0.4866], ["Ca", "1a", 0.5036, 0.9991, 0.9866], ["Ca", "1a", 0.9972, 0.5008, 0.9891], ["Ca", "1a", 1.0012, 0.9997, 0.5102], ["Mn", "1a", 0.251, 0.2479, 0.7436], ["Mn", "1a", 0.2511, 0.7524, 0.7435], ["Mn", "1a", 0.7514, 0.7527, 0.2424], ["Mn", "1a", 0.7504, 0.2481, 0.7435], ["Mn", "1a", 0.7505, 0.7525, 0.7434], ["Fe", "1a", 0.2505, 0.2478, 0.2423], ["Fe", "1a", 0.2503, 0.7524, 0.2421], ["Fe", "1a", 0.7514, 0.248, 0.2427], ["O", "1a", 0.0003, 0.7465, 0.7178], ["O", "1a", 0.0012, 0.2539, 0.7172], ["O", "1a", 0.0027, 0.2174, 0.2719], ["O", "1a", 0.2619, 0.5, 0.7211], ["O", "1a", 0.2279, 0.4999, 0.2603], ["O", "1a", 0.2766, 0.2203, 0.4962], ["O", "1a", 0.2744, 0.7786, 0.4952], ["O", "1a", 0.2204, 0.2768, 0.9904], ["O", "1a", 0.2217, 0.7253, 0.9913], ["O", "1a", 0.2823, 0.0005, 0.2132], ["O", "1a", 0.241, 0.0004, 0.7691], ["O", "1a", 0.4987, 0.2703, 0.2227], ["O", "1a", 0.5004, 0.2332, 0.771], ["O", "1a", 0.501, 0.7672, 0.7702], ["O", "1a", 0.5016, 0.7294, 0.2223], ["O", "1a", 0.7606, -0.0002, 0.7641], ["O", "1a", 0.7179, 0.9985, 0.2177], ["O", "1a", 0.7273, 0.2261, 0.4953], ["O", "1a", 0.7779, 0.2709, 0.9909], ["O", "1a", 0.7783, 0.7291, 0.9923], ["O", "1a", 0.7262, 0.7748, 0.494], ["O", "1a", 0.7747, 0.502, 0.2561], ["O", "1a", 0.7403, 0.5007, 0.7251], ["O", "1a", 0.9994, 0.7844, 0.2724]], "relaxed_in": "r²SCAN+U (U = 1.7 eV on Mn and 2.5 eV on Fe)", "starting_structure": "a calculated one from the Materials Project"}, "values": {"band_gap_eV": 0.0, "gap_of_one_spin_eV": 2.24, "sizes_of_the_largest_moments_within_atomic_spheres_μB": {"Fe": 3.54, "Mn": 2.74}}, "ground_state": {"method": "r²SCAN+U", "program": "dft", "energy_above_hull_meV_per_atom": 38, "band_gap_eV": 0.0, "magnetic_order": "ferrimagnetic", "kind_of_order_is_decided_in_this_method": false}, "notes_on_the_results": {"notes": ["It is a half-metal in HSE06: the minority spin has a gap of 2.24 eV, with the Fermi level about 0.7 eV above the gap's lower edge.", "In r²SCAN+U it is a half-metal too.", "The remaining notes are on the crystal's structure and ground state.", "The magnetic order is undecided, since the lowest states are too close to rank with confidence.", "The crystal comes out as a metal with its U, which suits insulators: a U favours moments, and an order of charges or orbitals that would open a gap can be missed."]}, "run_times": {"this_property": ["HSE06 single point with band energies, 2 runs (40 atoms, 36 k-points, bands at 11 k-points, spin-polarised): 3.3 to 3.8 min each on 32 vCPUs (AMD EPYC).", "PBEsol+U single point, 6 runs (40 atoms, 8 k-points, spin-polarised): 38 to 52 s each on 4 vCPUs (Intel Xeon), summing to 4.8 min.", "PBEsol+U search for the lowest filling of the orbitals (40 atoms, 8 k-points, spin-polarised, light settings): 2.4 min on 4 vCPUs (Intel Xeon).", "Together these used 4.3 vCPU-hours."]}}